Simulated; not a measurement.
{"material": "amorphous Lu₀.₉Ga₀.₁O₁.₅ on GaN", "family": "amorphous insulators on GaN and silicon carbide", "design": {"channel": "GaN", "host": "Lu", "guest": "Ga", "share": 0.1, "nitrogen": 0}, "what": "one periodic stack of amorphous Lu₀.₉Ga₀.₁O₁.₅ and GaN(0001), with two interfaces", "formula": "Ga124Lu38H18N120O72", "method": "Quenched from the melt with the learned potential PET-MAD, and partly relaxed in r²SCAN with the channel's inner planes held. The barriers use this stack's line-up, HSE06 edges for the channel, and dielectric-dependent PBE0 edges for the vibrating glass. The channel is two mirrored halves, whose backs are capped with hydrogen and face each other across a gap.", "check_against_measurements": {"summary": "Barriers for holes were compared with 18 photoemission values from three groups, mostly of simple oxides on GaN. A change of insulator within one group's values was 0.63 eV off, against 1.03 eV for predicting no change, but among the metal oxides alone it was hardly better than predicting no change. Barriers for electrons failed the same check (1.6 eV off, no better than no change), and oxynitrides, the interface's own dipole and the other properties are unchecked.", "properties": {"barrier for holes": {"bar": "missed, with an error in a change of 0.63 eV, where 0.5 was allowed and predicting no change gives 1.03", "least_change_taken_as_resolved": "0.65 eV"}}, "failed": {"barrier for electrons": "an error in a change of 1.63 eV, against a bar of 0.50 and 1.60 for predicting no change"}}, "known_limit": "Against 12 measured cases on GaN and SiC, ten of this method's conduction edges were within about 0.8 eV, as often high as low. MgO's was about 3 eV too low, and that of an oxide of Al and Ti 1.5 eV too high. So a change in the barrier for electrons between insulators was no better than predicting none.", "caveats": ["By our own rule, a cell is partly crystallised if its cations' strongest Bragg peak is over half a perfect crystal's. Glassy ones have 0.15 to 0.4 of it, and some lie between.", "The hybrid's gaps of these glasses can miss those of real films by about 2 eV either way. Silica's is 9.9 eV against a measured 8.9 (Afanas'ev and Stesmans, 2000), and MgO's barriers on GaN are 2.3 eV for holes and 0.1 for electrons, against a measured 1.2 and 2.8 (Supardan and colleagues, 2019)."], "quench_ps": 13.8, "partly_crystallised": false, "strongest_bragg_peak_of_the_cations": 0.432, "barriers_ev": {"electrons": 1.006, "holes": 1.296}, "r2scan_gap_at_one_k_point_ev": 2.316, "largest_force_left_ev_angstrom": 0.058, "structure_from_learned_potential": {"lattice_angstrom": [[9.567, 5.524, 0.0], [-9.567, 5.524, 0.0], [0.0, 0.0, 45.044]], "sites_fractional": [["Ga", 0.0014, 0.5061, 0.624], ["Ga", 0.1693, 0.8386, 0.6228], ["Ga", 0.9974, 1.0, 0.6218], ["Ga", 0.1674, 0.3395, 0.6218], ["Ga", 0.3342, 0.6714, 0.6238], ["Ga", 0.3358, 0.1706, 0.6209], ["Ga", 0.5016, 0.5054, 0.6241], ["Ga", 0.6624, 0.834, 0.6209], ["Ga", 0.5015, 0.0056, 0.6231], ["Ga", 0.6686, 0.3398, 0.623], ["Ga", 0.8353, 0.6717, 0.623], ["Ga", 0.8343, 0.1724, 0.623], ["N", 0.1676, 0.6698, 0.6091], ["N", 0.3347, 0.0036, 0.608], ["N", 0.1658, 0.1693, 0.6088], ["N", 0.3357, 0.5057, 0.609], ["N", 0.4968, 0.8373, 0.6083], ["N", 0.5024, 0.3396, 0.6087], ["N", 0.6683, 0.6699, 0.6083], ["N", 0.8319, 0.0038, 0.6087], ["N", 0.6678, 0.1722, 0.609], ["N", 0.8351, 0.5039, 0.6089], ["N", 0.0019, 0.8369, 0.6084], ["N", 0.9999, 0.3386, 0.6088], ["Ga", 0.1668, 0.6667, 0.5656], ["Ga", 0.3335, 0.9999, 0.565], ["Ga", 0.1664, 0.1669, 0.5651], ["Ga", 0.3343, 0.5013, 0.5655], ["Ga", 0.4989, 0.8336, 0.5651], ["Ga", 0.5009, 0.3348, 0.5652], ["Ga", 0.6669, 0.6665, 0.5652], ["Ga", 0.8332, 0.0007, 0.5651], ["Ga", 0.6667, 0.1673, 0.5655], ["Ga", 0.8339, 0.5004, 0.5655], ["Ga", 0.0003, 0.8334, 0.5651], ["Ga", 0.9998, 0.3342, 0.5654], ["N", 0.0, 0.5, 0.551], ["N", 0.1667, 0.8333, 0.551], ["N", 0.0, 0.0, 0.551], ["N", 0.1667, 0.3333, 0.551], ["N", 0.3333, 0.6667, 0.551], ["N", 0.3333, 0.1667, 0.551], ["N", 0.5, 0.5, 0.551], ["N", 0.6667, 0.8333, 0.551], ["N", 0.5, 0.0, 0.551], ["N", 0.6667, 0.3333, 0.551], ["N", 0.8333, 0.6667, 0.551], ["N", 0.8333, 0.1667, 0.551], ["Ga", 0.0, 0.5, 0.5076], ["Ga", 0.1667, 0.8333, 0.5076], ["Ga", 0.0, 0.0, 0.5076], ["Ga", 0.1667, 0.3333, 0.5076], ["Ga", 0.3333, 0.6667, 0.5076], ["Ga", 0.3333, 0.1667, 0.5076], ["Ga", 0.5, 0.5, 0.5076], ["Ga", 0.6667, 0.8333, 0.5076], ["Ga", 0.5, 0.0, 0.5076], ["Ga", 0.6667, 0.3333, 0.5076], ["Ga", 0.8333, 0.6667, 0.5076], ["Ga", 0.8333, 0.1667, 0.5076], ["N", 0.1667, 0.6667, 0.4934], ["N", 0.3333, 1.0, 0.4934], ["N", 0.1667, 0.1667, 0.4934], ["N", 0.3333, 0.5, 0.4934], ["N", 0.5, 0.8333, 0.4934], ["N", 0.5, 0.3333, 0.4934], ["N", 0.6667, 0.6667, 0.4934], ["N", 0.8333, 1.0, 0.4934], ["N", 0.6667, 0.1667, 0.4934], ["N", 0.8333, 0.5, 0.4934], ["N", 0.0, 0.8333, 0.4934], ["N", 1.0, 0.3333, 0.4934], ["Ga", 0.1667, 0.6667, 0.4499], ["Ga", 0.3333, 1.0, 0.4499], ["Ga", 0.1667, 0.1667, 0.4499], ["Ga", 0.3333, 0.5, 0.4499], ["Ga", 0.5, 0.8333, 0.4499], ["Ga", 0.5, 0.3333, 0.4499], ["Ga", 0.6667, 0.6667, 0.4499], ["Ga", 0.8333, 1.0, 0.4499], ["Ga", 0.6667, 0.1667, 0.4499], ["Ga", 0.8333, 0.5, 0.4499], ["Ga", 0.0, 0.8333, 0.4499], ["Ga", 1.0, 0.3333, 0.4499], ["N", 0.0, 0.5, 0.4357], ["N", 0.1667, 0.8333, 0.4357], ["N", 0.0, 0.0, 0.4357], ["N", 0.1667, 0.3333, 0.4357], ["N", 0.3333, 0.6667, 0.4357], ["N", 0.3333, 0.1667, 0.4357], ["N", 0.5, 0.5, 0.4357], ["N", 0.6667, 0.8333, 0.4357], ["N", 0.5, 0.0, 0.4357], ["N", 0.6667, 0.3333, 0.4357], ["N", 0.8333, 0.6667, 0.4357], ["N", 0.8333, 0.1667, 0.4357], ["Ga", 0.0, 0.5, 0.3923], ["Ga", 0.1667, 0.8333, 0.3923], ["Ga", 0.0, 0.0, 0.3923], ["Ga", 0.1667, 0.3333, 0.3923], ["Ga", 0.3333, 0.6667, 0.3923], ["Ga", 0.3333, 0.1667, 0.3923], ["Ga", 0.5, 0.5, 0.3923], ["Ga", 0.6667, 0.8333, 0.3923], ["Ga", 0.5, 0.0, 0.3923], ["Ga", 0.6667, 0.3333, 0.3923], ["Ga", 0.8333, 0.6667, 0.3923], ["Ga", 0.8333, 0.1667, 0.3923], ["N", 0.1667, 0.6667, 0.3781], ["N", 0.3333, 1.0, 0.3781], ["N", 0.1667, 0.1667, 0.3781], ["N", 0.3333, 0.5, 0.3781], ["N", 0.5, 0.8333, 0.3781], ["N", 0.5, 0.3333, 0.3781], ["N", 0.6667, 0.6667, 0.3781], ["N", 0.8333, 1.0, 0.3781], ["N", 0.6667, 0.1667, 0.3781], ["N", 0.8333, 0.5, 0.3781], ["N", 0.0, 0.8333, 0.3781], ["N", 1.0, 0.3333, 0.3781], ["H", 0.3333, 1.0, 0.3554], ["H", 0.1667, 0.1667, 0.3554], ["H", 0.3333, 0.5, 0.3554], ["H", 0.5, 0.8333, 0.3554], ["H", 0.6667, 0.6667, 0.3554], ["H", 0.6667, 0.1667, 0.3554], ["H", 0.8333, 0.5, 0.3554], ["H", 0.0, 0.8333, 0.3554], ["H", 1.0, 0.3333, 0.3554], ["Ga", 0.9937, 0.4929, 0.9983], ["Ga", 0.1716, 0.8321, 0.9991], ["Ga", 0.0038, 0.9959, 0.0017], ["Ga", 0.1683, 0.3278, 0.9998], ["Ga", 0.3289, 0.6589, 0.9982], ["Ga", 0.3356, 0.1643, 0.0001], ["Ga", 0.5012, 0.4984, 0.9995], ["Ga", 0.6732, 0.8338, 0.9988], ["Ga", 0.5029, 0.9985, 0.0088], ["Ga", 0.6649, 0.3354, 0.9992], ["Ga", 0.8397, 0.6683, 0.0009], ["Ga", 0.8317, 0.1637, 0.0017], ["N", 0.1643, 0.6612, 0.0127], ["N", 0.3355, 0.9983, 0.0153], ["N", 0.1696, 0.1639, 0.0147], ["N", 0.3342, 0.4977, 0.0141], ["N", 0.4999, 0.828, 0.0131], ["N", 0.4996, 0.3322, 0.0145], ["N", 0.6688, 0.666, 0.0137], ["N", 0.8353, 0.998, 0.0149], ["N", 0.6665, 0.1693, 0.0154], ["N", 0.8329, 0.4973, 0.0145], ["N", 0.0069, 0.8318, 0.0154], ["N", 0.0012, 0.3301, 0.0139], ["Ga", 0.1659, 0.6656, 0.0567], ["Ga", 0.3313, 0.9999, 0.0588], ["Ga", 0.1671, 0.1667, 0.0577], ["Ga", 0.3336, 0.4994, 0.0573], ["Ga", 0.4999, 0.8298, 0.058], ["Ga", 0.5002, 0.3336, 0.0575], ["Ga", 0.667, 0.6662, 0.0572], ["Ga", 0.8336, 0.9994, 0.0579], ["Ga", 0.6685, 0.1695, 0.0589], ["Ga", 0.8338, 0.4998, 0.0575], ["Ga", 0.0009, 0.8329, 0.058], ["Ga", 0.0011, 0.3339, 0.0573], ["N", 0.0, 0.5, 0.0719], ["N", 0.1667, 0.8333, 0.0719], ["N", 0.0, 0.0, 0.0719], ["N", 0.1667, 0.3333, 0.0719], ["N", 0.3333, 0.6667, 0.0719], ["N", 0.3333, 0.1667, 0.0719], ["N", 0.5, 0.5, 0.0719], ["N", 0.6667, 0.8333, 0.0719], ["N", 0.5, 0.0, 0.0719], ["N", 0.6667, 0.3333, 0.0719], ["N", 0.8333, 0.6667, 0.0719], ["N", 0.8333, 0.1667, 0.0719], ["Ga", 0.0, 0.5, 0.1153], ["Ga", 0.1667, 0.8333, 0.1153], ["Ga", 0.0, 0.0, 0.1153], ["Ga", 0.1667, 0.3333, 0.1153], ["Ga", 0.3333, 0.6667, 0.1153], ["Ga", 0.3333, 0.1667, 0.1153], ["Ga", 0.5, 0.5, 0.1153], ["Ga", 0.6667, 0.8333, 0.1153], ["Ga", 0.5, 0.0, 0.1153], ["Ga", 0.6667, 0.3333, 0.1153], ["Ga", 0.8333, 0.6667, 0.1153], ["Ga", 0.8333, 0.1667, 0.1153], ["N", 0.1667, 0.6667, 0.1295], ["N", 0.3333, 1.0, 0.1295], ["N", 0.1667, 0.1667, 0.1295], ["N", 0.3333, 0.5, 0.1295], ["N", 0.5, 0.8333, 0.1295], ["N", 0.5, 0.3333, 0.1295], ["N", 0.6667, 0.6667, 0.1295], ["N", 0.8333, 1.0, 0.1295], ["N", 0.6667, 0.1667, 0.1295], ["N", 0.8333, 0.5, 0.1295], ["N", 0.0, 0.8333, 0.1295], ["N", 1.0, 0.3333, 0.1295], ["Ga", 0.1667, 0.6667, 0.173], ["Ga", 0.3333, 1.0, 0.173], ["Ga", 0.1667, 0.1667, 0.173], ["Ga", 0.3333, 0.5, 0.173], ["Ga", 0.5, 0.8333, 0.173], ["Ga", 0.5, 0.3333, 0.173], ["Ga", 0.6667, 0.6667, 0.173], ["Ga", 0.8333, 1.0, 0.173], ["Ga", 0.6667, 0.1667, 0.173], ["Ga", 0.8333, 0.5, 0.173], ["Ga", 0.0, 0.8333, 0.173], ["Ga", 1.0, 0.3333, 0.173], ["N", 0.0, 0.5, 0.1872], ["N", 0.1667, 0.8333, 0.1872], ["N", 0.0, 0.0, 0.1872], ["N", 0.1667, 0.3333, 0.1872], ["N", 0.3333, 0.6667, 0.1872], ["N", 0.3333, 0.1667, 0.1872], ["N", 0.5, 0.5, 0.1872], ["N", 0.6667, 0.8333, 0.1872], ["N", 0.5, 0.0, 0.1872], ["N", 0.6667, 0.3333, 0.1872], ["N", 0.8333, 0.6667, 0.1872], ["N", 0.8333, 0.1667, 0.1872], ["Ga", 0.0, 0.5, 0.2306], ["Ga", 0.1667, 0.8333, 0.2306], ["Ga", 0.0, 0.0, 0.2306], ["Ga", 0.1667, 0.3333, 0.2306], ["Ga", 0.3333, 0.6667, 0.2306], ["Ga", 0.3333, 0.1667, 0.2306], ["Ga", 0.5, 0.5, 0.2306], ["Ga", 0.6667, 0.8333, 0.2306], ["Ga", 0.5, 0.0, 0.2306], ["Ga", 0.6667, 0.3333, 0.2306], ["Ga", 0.8333, 0.6667, 0.2306], ["Ga", 0.8333, 0.1667, 0.2306], ["N", 0.1667, 0.6667, 0.2448], ["N", 0.3333, 1.0, 0.2448], ["N", 0.1667, 0.1667, 0.2448], ["N", 0.3333, 0.5, 0.2448], ["N", 0.5, 0.8333, 0.2448], ["N", 0.5, 0.3333, 0.2448], ["N", 0.6667, 0.6667, 0.2448], ["N", 0.8333, 1.0, 0.2448], ["N", 0.6667, 0.1667, 0.2448], ["N", 0.8333, 0.5, 0.2448], ["N", 0.0, 0.8333, 0.2448], ["N", 1.0, 0.3333, 0.2448], ["H", 0.3333, 1.0, 0.2675], ["H", 0.1667, 0.1667, 0.2675], ["H", 0.3333, 0.5, 0.2675], ["H", 0.5, 0.8333, 0.2675], ["H", 0.6667, 0.6667, 0.2675], ["H", 0.6667, 0.1667, 0.2675], ["H", 0.8333, 0.5, 0.2675], ["H", 0.0, 0.8333, 0.2675], ["H", 1.0, 0.3333, 0.2675], ["O", 0.0049, 0.5105, 0.6657], ["O", 0.772, 0.9108, 0.8972], ["O", 0.8334, 0.1734, 0.6645], ["O", 0.0228, 0.9844, 0.8416], ["O", 0.1939, 0.3055, 0.8415], ["Lu", 0.516, 0.6839, 0.6924], ["O", 0.8017, 0.6099, 0.842], ["Lu", 0.7338, 0.5886, 0.8003], ["O", 0.877, 0.1234, 0.8529], ["O", 0.7472, 0.4068, 0.8963], ["O", 0.8489, 0.5244, 0.7165], ["O", 0.7075, 0.7142, 0.7156], ["O", 0.0077, 0.0192, 0.7786], ["Lu", 0.8122, 0.9913, 0.6834], ["O", 0.4951, 0.0208, 0.6639], ["O", 0.9512, 0.4116, 0.8403], ["Lu", 0.2776, 0.7355, 0.8739], ["Lu", 0.8686, 0.8437, 0.7481], ["Lu", 0.6264, 0.9743, 0.8723], ["O", 0.3404, 0.543, 0.7214], ["O", 0.1552, 0.6367, 0.7841], ["O", 0.5893, 0.1127, 0.9065], ["O", 0.9991, 0.9801, 0.9613], ["Lu", 0.6318, 0.006, 0.7516], ["O", 0.5227, 0.5426, 0.8415], ["Lu", 0.9877, 0.2023, 0.7544], ["O", 0.3532, 0.1249, 0.8379], ["Lu", 0.1422, 0.469, 0.9343], ["Lu", 0.1999, 0.018, 0.8714], ["O", 0.121, 0.7564, 0.8433], ["Lu", 0.0423, 0.3326, 0.8706], ["O", 0.3364, 0.6766, 0.6659], ["O", 0.3418, 0.1899, 0.7683], ["O", 0.8233, 0.0104, 0.7304], ["O", 0.5841, 0.1292, 0.7826], ["O", 0.273, 0.4206, 0.8984], ["Lu", 0.3344, 0.3772, 0.7478], ["Lu", 0.1678, 0.1711, 0.6814], ["O", 0.735, 0.4111, 0.7814], ["O", 0.1702, 0.6781, 0.7192], ["O", 0.0968, 0.5444, 0.8931], ["Lu", 0.3453, 0.8565, 0.6906], ["O", 0.6619, 0.1942, 0.7225], ["Ga", 0.0999, 0.7554, 0.8024], ["Lu", 0.3333, 0.6949, 0.7529], ["O", 0.2252, 0.8834, 0.9], ["O", 0.1594, 0.2258, 0.7244], ["O", 0.6788, 0.8404, 0.8433], ["O", 0.3666, 0.0278, 0.7227], ["Lu", 0.4314, 0.0051, 0.8128], ["O", 0.5759, 0.5736, 0.905], ["O", 0.988, 0.0027, 0.6635], ["Lu", 0.6787, 0.5296, 0.692], ["Lu", 0.4916, 0.7183, 0.8165], ["Lu", 0.3413, 0.3174, 0.933], ["O", 0.1783, 0.8395, 0.6635], ["O", 0.4634, 0.8045, 0.9007], ["Lu", 0.0304, 0.8384, 0.9335], ["O", 0.4761, 0.8536, 0.783], ["O", 0.7219, 0.7689, 0.787], ["O", 0.2945, 0.585, 0.8441], ["Ga", 0.9335, 0.0175, 0.8742], ["O", 0.1799, 0.3207, 0.9588], ["O", 0.9718, 0.4559, 0.9579], ["O", 0.671, 0.3481, 0.6652], ["O", 0.3225, 0.6359, 0.9572], ["O", 0.6252, 0.1471, 0.8434], ["O", 0.6454, 0.8392, 0.6613], ["O", 0.6803, 0.8417, 0.9579], ["O", 0.9504, 0.2463, 0.9124], ["Lu", 0.4938, 0.1829, 0.6888], ["O", 0.1722, 0.2983, 0.7819], ["Lu", 0.8717, 0.0332, 0.9373], ["Lu", 0.7125, 0.5325, 0.9323], ["O", 0.5075, 0.3659, 0.7207], ["Lu", 0.7848, 0.2582, 0.8089], ["Lu", 0.7081, 0.6941, 0.871], ["O", 0.8468, 0.6722, 0.6635], ["Lu", 0.5657, 0.2663, 0.7543], ["O", 0.0643, 0.8905, 0.7263], ["Ga", 0.35, 0.4595, 0.8598], ["Lu", 0.9357, 0.5731, 0.8693], ["Lu", 0.5621, 0.2447, 0.8746], ["Lu", 0.7884, 0.2838, 0.932], ["O", 0.3397, 0.1796, 0.6619], ["O", 0.374, 0.1801, 0.9003], ["O", 0.443, 0.8671, 0.8434], ["Lu", 0.0141, 0.7166, 0.6926], ["O", 0.2259, 0.9324, 0.7876], ["O", 0.9953, 0.3702, 0.7229], ["O", 0.5179, 0.5266, 0.6645], ["O", 0.058, 0.0346, 0.9033], ["O", 0.368, 0.5601, 0.7824], ["Lu", 0.382, 0.0228, 0.9308], ["Ga", 0.226, 0.0034, 0.7487], ["Lu", 0.9622, 0.5192, 0.7551], ["O", 0.7872, 0.1355, 0.9624], ["O", 0.9363, 0.6933, 0.7799], ["Lu", 0.16, 0.4573, 0.8062], ["O", 0.9665, 0.3605, 0.7809], ["O", 0.3506, 0.1598, 0.9596], ["Lu", 0.8462, 0.963, 0.8122], ["O", 0.5056, 0.4961, 0.9582], ["O", 0.4935, 0.8385, 0.7207], ["O", 0.2059, 0.8597, 0.959], ["O", 0.7976, 0.0899, 0.7865], ["O", 0.8809, 0.6971, 0.9001], ["Lu", 0.196, 0.1448, 0.8065], ["Lu", 0.834, 0.3341, 0.6915], ["Lu", 0.1665, 0.4952, 0.6917], ["O", 0.1672, 0.3416, 0.6628], ["O", 0.8659, 0.6785, 0.9607], ["O", 0.667, 0.3459, 0.9585], ["Lu", 0.5121, 0.6941, 0.9326]]}, "structure_after_r2scan": {"lattice_angstrom": [[9.567, 5.524, 0.0], [-9.567, 5.524, 0.0], [0.0, 0.0, 45.044]], "sites_fractional": [["Ga", 0.9999, 0.5046, 0.6242], ["Ga", 0.1678, 0.8372, 0.6226], ["Ga", 0.9962, 0.9991, 0.6216], ["Ga", 0.1661, 0.3379, 0.6218], ["Ga", 0.3325, 0.6698, 0.6237], ["Ga", 0.3344, 0.1696, 0.6206], ["Ga", 0.5006, 0.5045, 0.624], ["Ga", 0.6612, 0.8331, 0.6208], ["Ga", 0.4999, 0.0043, 0.6229], ["Ga", 0.6673, 0.3387, 0.6229], ["Ga", 0.8339, 0.6703, 0.623], ["Ga", 0.8331, 0.171, 0.6229], ["N", 0.1661, 0.6685, 0.609], ["N", 0.3333, 0.0026, 0.6078], ["N", 0.1645, 0.1683, 0.6086], ["N", 0.3344, 0.5044, 0.6089], ["N", 0.4955, 0.8361, 0.6082], ["N", 0.5015, 0.3387, 0.6086], ["N", 0.6674, 0.6693, 0.6082], ["N", 0.8309, 0.0027, 0.6085], ["N", 0.6667, 0.1711, 0.6089], ["N", 0.834, 0.5028, 0.6088], ["N", 0.0007, 0.8359, 0.6084], ["N", 0.9989, 0.3375, 0.6088], ["Ga", 0.1666, 0.6665, 0.5657], ["Ga", 0.3333, 0.9998, 0.565], ["Ga", 0.1662, 0.1669, 0.5651], ["Ga", 0.3342, 0.5012, 0.5656], ["Ga", 0.4986, 0.8335, 0.5652], ["Ga", 0.5009, 0.3349, 0.5653], ["Ga", 0.6669, 0.6665, 0.5653], ["Ga", 0.833, 0.0006, 0.5652], ["Ga", 0.6666, 0.1673, 0.5655], ["Ga", 0.8338, 0.5003, 0.5656], ["Ga", 0.0001, 0.8333, 0.5653], ["Ga", 0.9996, 0.3342, 0.5655], ["N", 0.0, 0.5, 0.551], ["N", 0.1667, 0.8333, 0.551], ["N", 0.0, 0.0, 0.551], ["N", 0.1667, 0.3333, 0.551], ["N", 0.3333, 0.6667, 0.551], ["N", 0.3333, 0.1667, 0.551], ["N", 0.5, 0.5, 0.551], ["N", 0.6667, 0.8333, 0.551], ["N", 0.5, 0.0, 0.551], ["N", 0.6667, 0.3333, 0.551], ["N", 0.8333, 0.6667, 0.551], ["N", 0.8333, 0.1667, 0.551], ["Ga", 0.0, 0.5, 0.5076], ["Ga", 0.1667, 0.8333, 0.5076], ["Ga", 0.0, 0.0, 0.5076], ["Ga", 0.1667, 0.3333, 0.5076], ["Ga", 0.3333, 0.6667, 0.5076], ["Ga", 0.3333, 0.1667, 0.5076], ["Ga", 0.5, 0.5, 0.5076], ["Ga", 0.6667, 0.8333, 0.5076], ["Ga", 0.5, 0.0, 0.5076], ["Ga", 0.6667, 0.3333, 0.5076], ["Ga", 0.8333, 0.6667, 0.5076], ["Ga", 0.8333, 0.1667, 0.5076], ["N", 0.1667, 0.6667, 0.4934], ["N", 0.3333, 1.0, 0.4934], ["N", 0.1667, 0.1667, 0.4934], ["N", 0.3333, 0.5, 0.4934], ["N", 0.5, 0.8333, 0.4934], ["N", 0.5, 0.3333, 0.4934], ["N", 0.6667, 0.6667, 0.4934], ["N", 0.8333, 1.0, 0.4934], ["N", 0.6667, 0.1667, 0.4934], ["N", 0.8333, 0.5, 0.4934], ["N", 0.0, 0.8333, 0.4934], ["N", 1.0, 0.3333, 0.4934], ["Ga", 0.1667, 0.6667, 0.4499], ["Ga", 0.3333, 1.0, 0.4499], ["Ga", 0.1667, 0.1667, 0.4499], ["Ga", 0.3333, 0.5, 0.4499], ["Ga", 0.5, 0.8333, 0.4499], ["Ga", 0.5, 0.3333, 0.4499], ["Ga", 0.6667, 0.6667, 0.4499], ["Ga", 0.8333, 1.0, 0.4499], ["Ga", 0.6667, 0.1667, 0.4499], ["Ga", 0.8333, 0.5, 0.4499], ["Ga", 0.0, 0.8333, 0.4499], ["Ga", 1.0, 0.3333, 0.4499], ["N", 0.0, 0.5, 0.4357], ["N", 0.1667, 0.8333, 0.4357], ["N", 0.0, 0.0, 0.4357], ["N", 0.1667, 0.3333, 0.4357], ["N", 0.3333, 0.6667, 0.4357], ["N", 0.3333, 0.1667, 0.4357], ["N", 0.5, 0.5, 0.4357], ["N", 0.6667, 0.8333, 0.4357], ["N", 0.5, 0.0, 0.4357], ["N", 0.6667, 0.3333, 0.4357], ["N", 0.8333, 0.6667, 0.4357], ["N", 0.8333, 0.1667, 0.4357], ["Ga", 0.0, 0.5, 0.3923], ["Ga", 0.1667, 0.8333, 0.3923], ["Ga", 0.0, 0.0, 0.3923], ["Ga", 0.1667, 0.3333, 0.3923], ["Ga", 0.3333, 0.6667, 0.3923], ["Ga", 0.3333, 0.1667, 0.3923], ["Ga", 0.5, 0.5, 0.3923], ["Ga", 0.6667, 0.8333, 0.3923], ["Ga", 0.5, 0.0, 0.3923], ["Ga", 0.6667, 0.3333, 0.3923], ["Ga", 0.8333, 0.6667, 0.3923], ["Ga", 0.8333, 0.1667, 0.3923], ["N", 0.1667, 0.6667, 0.3781], ["N", 0.3333, 1.0, 0.3781], ["N", 0.1667, 0.1667, 0.3781], ["N", 0.3333, 0.5, 0.3781], ["N", 0.5, 0.8333, 0.3781], ["N", 0.5, 0.3333, 0.3781], ["N", 0.6667, 0.6667, 0.3781], ["N", 0.8333, 1.0, 0.3781], ["N", 0.6667, 0.1667, 0.3781], ["N", 0.8333, 0.5, 0.3781], ["N", 0.0, 0.8333, 0.3781], ["N", 1.0, 0.3333, 0.3781], ["H", 0.3333, 1.0, 0.3554], ["H", 0.1667, 0.1667, 0.3554], ["H", 0.3333, 0.5, 0.3554], ["H", 0.5, 0.8333, 0.3554], ["H", 0.6667, 0.6667, 0.3554], ["H", 0.6667, 0.1667, 0.3554], ["H", 0.8333, 0.5, 0.3554], ["H", 0.0, 0.8333, 0.3554], ["H", 1.0, 0.3333, 0.3554], ["Ga", 0.9927, 0.4916, 0.9981], ["Ga", 0.1706, 0.8314, 0.9991], ["Ga", 0.0029, 0.9954, 0.0013], ["Ga", 0.1681, 0.3269, 0.9995], ["Ga", 0.3278, 0.6575, 0.9981], ["Ga", 0.3352, 0.1637, 1.0], ["Ga", 0.5004, 0.4972, 0.9994], ["Ga", 0.6718, 0.8326, 0.9987], ["Ga", 0.5031, 0.9984, 0.0087], ["Ga", 0.6646, 0.3351, 0.9993], ["Ga", 0.8388, 0.6674, 0.0007], ["Ga", 0.8305, 0.1627, 0.0014], ["N", 0.1635, 0.6602, 0.0127], ["N", 0.3352, 0.9977, 0.0152], ["N", 0.169, 0.1628, 0.0146], ["N", 0.3337, 0.4967, 0.0141], ["N", 0.4989, 0.8272, 0.013], ["N", 0.4992, 0.3316, 0.0145], ["N", 0.6682, 0.6652, 0.0137], ["N", 0.8344, 0.9972, 0.0148], ["N", 0.6666, 0.1693, 0.0154], ["N", 0.8327, 0.4971, 0.0145], ["N", 0.0058, 0.8313, 0.0152], ["N", 0.0007, 0.3289, 0.0138], ["Ga", 0.1657, 0.6653, 0.0565], ["Ga", 0.3313, 0.9999, 0.0586], ["Ga", 0.1669, 0.1667, 0.0576], ["Ga", 0.3335, 0.4992, 0.0571], ["Ga", 0.4997, 0.8296, 0.0579], ["Ga", 0.5001, 0.3336, 0.0574], ["Ga", 0.6668, 0.666, 0.0571], ["Ga", 0.8336, 0.9994, 0.0577], ["Ga", 0.6686, 0.1697, 0.0588], ["Ga", 0.8338, 0.4999, 0.0573], ["Ga", 0.0007, 0.8329, 0.0578], ["Ga", 0.0011, 0.3337, 0.0571], ["N", 0.0, 0.5, 0.0719], ["N", 0.1667, 0.8333, 0.0719], ["N", 0.0, 0.0, 0.0719], ["N", 0.1667, 0.3333, 0.0719], ["N", 0.3333, 0.6667, 0.0719], ["N", 0.3333, 0.1667, 0.0719], ["N", 0.5, 0.5, 0.0719], ["N", 0.6667, 0.8333, 0.0719], ["N", 0.5, 0.0, 0.0719], ["N", 0.6667, 0.3333, 0.0719], ["N", 0.8333, 0.6667, 0.0719], ["N", 0.8333, 0.1667, 0.0719], ["Ga", 0.0, 0.5, 0.1153], ["Ga", 0.1667, 0.8333, 0.1153], ["Ga", 0.0, 0.0, 0.1153], ["Ga", 0.1667, 0.3333, 0.1153], ["Ga", 0.3333, 0.6667, 0.1153], ["Ga", 0.3333, 0.1667, 0.1153], ["Ga", 0.5, 0.5, 0.1153], ["Ga", 0.6667, 0.8333, 0.1153], ["Ga", 0.5, 0.0, 0.1153], ["Ga", 0.6667, 0.3333, 0.1153], ["Ga", 0.8333, 0.6667, 0.1153], ["Ga", 0.8333, 0.1667, 0.1153], ["N", 0.1667, 0.6667, 0.1295], ["N", 0.3333, 1.0, 0.1295], ["N", 0.1667, 0.1667, 0.1295], ["N", 0.3333, 0.5, 0.1295], ["N", 0.5, 0.8333, 0.1295], ["N", 0.5, 0.3333, 0.1295], ["N", 0.6667, 0.6667, 0.1295], ["N", 0.8333, 1.0, 0.1295], ["N", 0.6667, 0.1667, 0.1295], ["N", 0.8333, 0.5, 0.1295], ["N", 0.0, 0.8333, 0.1295], ["N", 1.0, 0.3333, 0.1295], ["Ga", 0.1667, 0.6667, 0.173], ["Ga", 0.3333, 1.0, 0.173], ["Ga", 0.1667, 0.1667, 0.173], ["Ga", 0.3333, 0.5, 0.173], ["Ga", 0.5, 0.8333, 0.173], ["Ga", 0.5, 0.3333, 0.173], ["Ga", 0.6667, 0.6667, 0.173], ["Ga", 0.8333, 1.0, 0.173], ["Ga", 0.6667, 0.1667, 0.173], ["Ga", 0.8333, 0.5, 0.173], ["Ga", 0.0, 0.8333, 0.173], ["Ga", 1.0, 0.3333, 0.173], ["N", 0.0, 0.5, 0.1872], ["N", 0.1667, 0.8333, 0.1872], ["N", 0.0, 0.0, 0.1872], ["N", 0.1667, 0.3333, 0.1872], ["N", 0.3333, 0.6667, 0.1872], ["N", 0.3333, 0.1667, 0.1872], ["N", 0.5, 0.5, 0.1872], ["N", 0.6667, 0.8333, 0.1872], ["N", 0.5, 0.0, 0.1872], ["N", 0.6667, 0.3333, 0.1872], ["N", 0.8333, 0.6667, 0.1872], ["N", 0.8333, 0.1667, 0.1872], ["Ga", 0.0, 0.5, 0.2306], ["Ga", 0.1667, 0.8333, 0.2306], ["Ga", 0.0, 0.0, 0.2306], ["Ga", 0.1667, 0.3333, 0.2306], ["Ga", 0.3333, 0.6667, 0.2306], ["Ga", 0.3333, 0.1667, 0.2306], ["Ga", 0.5, 0.5, 0.2306], ["Ga", 0.6667, 0.8333, 0.2306], ["Ga", 0.5, 0.0, 0.2306], ["Ga", 0.6667, 0.3333, 0.2306], ["Ga", 0.8333, 0.6667, 0.2306], ["Ga", 0.8333, 0.1667, 0.2306], ["N", 0.1667, 0.6667, 0.2448], ["N", 0.3333, 1.0, 0.2448], ["N", 0.1667, 0.1667, 0.2448], ["N", 0.3333, 0.5, 0.2448], ["N", 0.5, 0.8333, 0.2448], ["N", 0.5, 0.3333, 0.2448], ["N", 0.6667, 0.6667, 0.2448], ["N", 0.8333, 1.0, 0.2448], ["N", 0.6667, 0.1667, 0.2448], ["N", 0.8333, 0.5, 0.2448], ["N", 0.0, 0.8333, 0.2448], ["N", 1.0, 0.3333, 0.2448], ["H", 0.3333, 1.0, 0.2675], ["H", 0.1667, 0.1667, 0.2675], ["H", 0.3333, 0.5, 0.2675], ["H", 0.5, 0.8333, 0.2675], ["H", 0.6667, 0.6667, 0.2675], ["H", 0.6667, 0.1667, 0.2675], ["H", 0.8333, 0.5, 0.2675], ["H", 0.0, 0.8333, 0.2675], ["H", 1.0, 0.3333, 0.2675], ["O", 0.0012, 0.506, 0.6657], ["O", 0.7676, 0.9036, 0.897], ["O", 0.8302, 0.1708, 0.6643], ["O", 0.0179, 0.9795, 0.8408], ["O", 0.1882, 0.3002, 0.8413], ["Lu", 0.5127, 0.6827, 0.6925], ["O", 0.7989, 0.6056, 0.8419], ["Lu", 0.7279, 0.5859, 0.8004], ["O", 0.8718, 0.1167, 0.8535], ["O", 0.7426, 0.4008, 0.8961], ["O", 0.8449, 0.5222, 0.7165], ["O", 0.7034, 0.7124, 0.7151], ["O", 0.0024, 0.0161, 0.7784], ["Lu", 0.8093, 0.9891, 0.6838], ["O", 0.4903, 0.0174, 0.6635], ["O", 0.9478, 0.408, 0.8404], ["Lu", 0.2748, 0.7302, 0.8743], ["Lu", 0.8625, 0.8405, 0.7482], ["Lu", 0.6223, 0.9693, 0.8722], ["O", 0.3375, 0.5415, 0.7212], ["O", 0.151, 0.6367, 0.7845], ["O", 0.5848, 0.1071, 0.9067], ["O", 0.9951, 0.9785, 0.9611], ["Lu", 0.6276, 0.004, 0.7516], ["O", 0.5182, 0.5367, 0.841], ["Lu", 0.9837, 0.2006, 0.7545], ["O", 0.3482, 0.1207, 0.8378], ["Lu", 0.1384, 0.4641, 0.9341], ["Lu", 0.1916, 1.0, 0.8699], ["O", 0.1194, 0.7613, 0.8438], ["Lu", 0.0371, 0.326, 0.8705], ["O", 0.3324, 0.6727, 0.6656], ["O", 0.3381, 0.1876, 0.7678], ["O", 0.819, 0.0079, 0.7307], ["O", 0.5787, 0.1272, 0.7824], ["O", 0.2681, 0.4152, 0.8982], ["Lu", 0.3319, 0.377, 0.7481], ["Lu", 0.1655, 0.1669, 0.6821], ["O", 0.732, 0.41, 0.7818], ["O", 0.1656, 0.6756, 0.719], ["O", 0.0929, 0.5397, 0.8929], ["Lu", 0.3411, 0.8526, 0.6904], ["O", 0.657, 0.1917, 0.7224], ["Ga", 0.095, 0.7556, 0.8027], ["Lu", 0.329, 0.6928, 0.7529], ["O", 0.2216, 0.8741, 0.9005], ["O", 0.1556, 0.2301, 0.7242], ["O", 0.6739, 0.834, 0.8431], ["O", 0.3589, 0.0231, 0.7218], ["Lu", 0.4272, 0.0008, 0.8128], ["O", 0.5693, 0.5645, 0.9046], ["O", 0.9852, 0.0027, 0.6632], ["Lu", 0.6751, 0.5269, 0.6922], ["Lu", 0.4872, 0.7149, 0.8163], ["Lu", 0.3397, 0.3146, 0.9324], ["O", 0.1734, 0.8359, 0.6633], ["O", 0.461, 0.7984, 0.9004], ["Lu", 0.0262, 0.8351, 0.9332], ["O", 0.4716, 0.8516, 0.7828], ["O", 0.7152, 0.7655, 0.7867], ["O", 0.291, 0.5798, 0.8441], ["Ga", 0.93, 0.0098, 0.8739], ["O", 0.1798, 0.3185, 0.9587], ["O", 0.969, 0.4512, 0.9579], ["O", 0.6678, 0.3458, 0.665], ["O", 0.32, 0.6322, 0.9572], ["O", 0.6202, 0.1423, 0.8435], ["O", 0.6439, 0.8387, 0.6611], ["O", 0.6754, 0.8376, 0.9578], ["O", 0.9481, 0.2425, 0.9129], ["Lu", 0.49, 0.1802, 0.6886], ["O", 0.1685, 0.2949, 0.782], ["Lu", 0.8654, 0.0273, 0.937], ["Lu", 0.7095, 0.5285, 0.9321], ["O", 0.5016, 0.3613, 0.7201], ["Lu", 0.7799, 0.2571, 0.8089], ["Lu", 0.7031, 0.6878, 0.8708], ["O", 0.8437, 0.6692, 0.6633], ["Lu", 0.5628, 0.2659, 0.7544], ["O", 0.0594, 0.8903, 0.726], ["Ga", 0.3457, 0.453, 0.8596], ["Lu", 0.9302, 0.5661, 0.8696], ["Lu", 0.5553, 0.2379, 0.8747], ["Lu", 0.7838, 0.2778, 0.9317], ["O", 0.3365, 0.1773, 0.6615], ["O", 0.3661, 0.1706, 0.9001], ["O", 0.4388, 0.8621, 0.8434], ["Lu", 0.0107, 0.7146, 0.6929], ["O", 0.2215, 0.9312, 0.7875], ["O", 0.9905, 0.3678, 0.7228], ["O", 0.5164, 0.5264, 0.6643], ["O", 0.0531, 0.0209, 0.9026], ["O", 0.3635, 0.5567, 0.782], ["Lu", 0.377, 0.019, 0.9305], ["Ga", 0.2217, 0.0001, 0.7486], ["Lu", 0.959, 0.5185, 0.7553], ["O", 0.781, 0.1296, 0.9624], ["O", 0.9316, 0.6927, 0.78], ["Lu", 0.1562, 0.454, 0.8061], ["O", 0.9626, 0.3593, 0.7808], ["O", 0.3503, 0.159, 0.9596], ["Lu", 0.8411, 0.9604, 0.8121], ["O", 0.5044, 0.4936, 0.9581], ["O", 0.4898, 0.837, 0.7206], ["O", 0.2019, 0.8587, 0.9592], ["O", 0.7932, 0.0888, 0.7868], ["O", 0.8755, 0.6906, 0.9001], ["Lu", 0.1913, 0.1405, 0.8063], ["Lu", 0.8296, 0.3305, 0.6918], ["Lu", 0.1624, 0.489, 0.692], ["O", 0.1641, 0.3367, 0.6627], ["O", 0.8624, 0.6758, 0.9606], ["O", 0.6675, 0.3443, 0.9586], ["Lu", 0.5081, 0.6884, 0.9324]]}, "definitions": "The barrier for holes is the channel's valence edge less the insulator's, and that for electrons is the insulator's conduction edge less the channel's. By our own rule, the glass's valence edge passes over one filled level for every 20 anions, which in oxides usually puts it 0.2 to 0.7 eV under the highest, and with nitrogen can put it further. Its conduction edge passes over up to as many empty levels that are spread over fewer than ten atoms.", "run_times": ["r²SCAN and HSE06 on the channel's crystal (4 atoms): 11 s on 16 vCPUs (Intel Xeon).", "melt, quench and vibrations of the glass with PET-MAD, 6 runs (100 atoms): 2,247 to 3,230 s each on 4 vCPUs (AMD EPYC).", "r²SCAN relaxation of the glass in the DFT code, 6 runs (100 atoms): 243 to 832 s each on 16 vCPUs (AMD EPYC, Intel Xeon).", "levels of the glass in the DFT code, once with HSE06 and twice with dielectric-dependent PBE0, 6 runs (100 atoms): 797 to 1,416 s each on 16 vCPUs (Intel Xeon).", "melt and quench of the insulator on the channel with PET-MAD, 10 runs (282 atoms): 1,160 to 3,391 s each on 16 vCPUs (AMD EPYC).", "r²SCAN relaxation of the stack in the DFT code, 10 runs (372 atoms): 436 to 831 s each on 16 vCPUs (Intel Xeon)."]}